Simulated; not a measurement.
{"formula": "In2GeSe4", "space_group": "C2/m", "property": "surface energy and band edges", "of": {"face": "(1 1 0)", "termination": "half a plane of Ge, with Se at 0.46 Å beneath it as cut"}, "method": {"name": "r²SCAN+rVV10 on a slab, with HSE06 for the band edges that are marked so", "program": "dft", "known_error": "In our tests on ten faces, ionisation energies were on average 0.4 eV off in HSE06 and 0.8 in r²SCAN, and up to 1.1 and 1.7 too low (MgO), and seven faces' affinities 0.3 and 0.4 eV off on average, and up to 0.9 and 1.2; the surface energy is untested."}, "notes": ["The cut leaves half of one plane on each side, and a face that ends in a whole plane can have very different values.", "The cut breaks 8.8 In–Se (2.70 to 2.91 Å) and 6.6 Ge–Se (2.79 to 2.81 Å) bonds per nm², for the two new faces together.", "The slab is bare and stoichiometric. A learned potential (PET-OMat) chose its cut and starting positions, from which r²SCAN+rVV10 relaxed it, with its middle held. A reconstruction may have been missed."], "caution": "The crystal's structure or ground state is in some doubt; see the notes after the results.", "values": {"surface_energy_J_per_m2": 0.42, "ionisation_energy_eV": 5.01, "electron_affinity_eV": 4.73, "ionisation_energy_hse06_eV": 5.13, "electron_affinity_hse06_eV": 4.57, "gap_at_face_eV": 0.27, "tensile_surface_stress_averaged_over_directions_N_per_m": 0.1, "outer_atoms_move_out_from_slab_middle_A": {"Ge": -0.22}}, "structure": {"cell": {"a": 14.169, "b": 3.993, "c": 6.787, "beta": 114.85}, "sites": [["In", "4i", 0.27, 0, 0.2872], ["Ge", "2a", 0, 0, 0], ["Se", "4i", 0.1206, 0, 0.4467], ["Se", "4i", 0.3637, 0, 0.0131]], "relaxed_in": "r²SCAN+rVV10", "starting_structure": "a calculated one from the Alexandria database", "slab": {"atoms": 84, "thickness_A": 22.9, "surface_cell": {"a": 6.79, "b": 13.49, "gamma": 86.5}}}, "ground_state": {"method": "r²SCAN+rVV10", "program": "dft", "energy_above_hull_meV_per_atom": 64, "magnetic_order": "none"}, "notes_on_the_results": {"notes": ["Another cut of this face gives 0.37 J/m².", "The remaining notes are on the crystal's structure and ground state.", "In r²SCAN+rVV10, a gap as narrow as this crystal's is often half the real one, or less."]}, "run_times": {"this_property": ["The learned potential PET-OMat, first guess at the structure, which DFT may not use (7 atoms): 6 s on 4 vCPUs (AMD EPYC).", "The learned potential PET-OMat, screening and relaxations of candidate slabs, 3 runs (at most 128 atoms): from 48 s (1 face) to 6.5 min (15 faces) on 16 vCPUs (AMD EPYC), summing to 8.5 min.", "r²SCAN+rVV10 relaxation in a fixed cell (28 atoms, 12 k-points, cell with vacuum, 7 steps): 2.2 min on 4 vCPUs (Intel Xeon Platinum 8488C).", "r²SCAN+rVV10 single point, 4 runs: from 9 s (7 atoms, 180 k-points) to 44 s (28 atoms, 20 k-points, cell with vacuum) on 4 vCPUs, summing to 93 s.", "r²SCAN+rVV10 relaxation in a fixed cell, 7 runs (cell with vacuum): from 26 s (28 atoms, 12 k-points, 6 steps) to 3.7 min (84 atoms, 8 k-points, 9 steps) on 16 vCPUs (AMD EPYC), summing to 9.4 min.", "r²SCAN+rVV10 single point, 12 runs: from 12 s (28 atoms, 9 k-points, cell with vacuum) to 1.8 min (84 atoms, 15 k-points, cell with vacuum) on 16 vCPUs (AMD EPYC), summing to 8.0 min.", "r²SCAN+rVV10 single point with band energies, 4 runs (cell with vacuum): from 61 s (42 atoms, 20 k-points, bands at 20 k-points) to 4.0 min (84 atoms, 15 k-points, bands at 17 k-points) on 16 vCPUs (AMD EPYC), summing to 7.5 min.", "r²SCAN+rVV10 single point with band energies, 2 runs (7 atoms, bands at 1 k-point): 10 s (108 k-points) and 11 s (135 k-points) on 4 vCPUs (AMD EPYC).", "HSE06 single point with band energies, 2 runs (7 atoms, 108 k-points): 25 s (bands at 5 k-points) and 48 s (bands at 8 k-points) on 16 vCPUs.", "HSE06 single point, 4 runs (cell with vacuum): from 77 s (28 atoms, 9 k-points) to 9.4 min (56 atoms, 6 k-points) on 16 vCPUs (AMD EPYC), summing to 14 min.", "Together these used 13 vCPU-hours.", "These runs were for 4 cuts of its faces together."]}}